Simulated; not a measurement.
{"property": "formation energy and charge levels of a defect in a 2D semiconductor or insulator", "host": "monolayer MoS₂ (2H)", "formula": "MoS2", "defect": "an interstitial of Al inside the layer", "symbol": "Al_i", "series": ["Interstitials in monolayer MoS₂, with what is put in changing", "Monolayers with Al as an interstitial, with the host changing"], "method": "Plane-wave PAW DFT, on a free-standing monolayer that repeats only in its plane, with no symmetry and no vibrations. r²SCAN+rVV10 made 115 rough relaxations in a cell of 48 sites at one k-point, from different sites, remade bonds, random moves and net spins, and from the lowest neutral shapes among 120 relaxations in the learned potential PET-MAD and in another. r²SCAN+rVV10 relaxed the lowest few at each charge in the main cell of 108 sites at Γ, and HSE06, which has no dispersion here, relaxed the lowest few of those, and each charge's shape at the next. r²SCAN+rVV10 also tried HSE06's lowest. rev-vdW-DF2 relaxed only r²SCAN+rVV10's lowest, or failing that HSE06's. Each of these three functionals has its own lattice, which is held. Forces were brought under 0.025 eV/Å. The charges from −2 to +2 were tried. The screened hybrid is a single point on HSE06's structure. It is r²SCAN with a share of exact exchange that follows the sheet's calculated screening, from 6% at short range to 100% at long range. Spin–orbit coupling is only in the values that name it, which are single points with any moment along the normal. Each listed charge's lowest state in the main cell was tested by the DFT code's search for lower electronic states. A charged cell is corrected to a lone defect by our own form of the dielectric-slab correction (after Komsa and others, Phys. Rev. X 4, 031044), with r²SCAN+rVV10's static polarisabilities and the far atoms' potentials.", "no_result": "r²SCAN+rVV10 held a neutral interstitial, and in HSE06 it came out of the layer or displaced another atom. Only the lowest shapes were tried in HSE06, which may hold a higher one. Where it ended: One Al lies 1.82 Å beyond the sheet's outer plane of atoms, in line with a site of Mo along the normal, with 3 S at 2.60 Å and 1 Mo at 3.35 Å.", "run_times": ["r²SCAN+rVV10 single point (48 atoms): 16 s on 4 vCPUs (AMD EPYC).", "r²SCAN+rVV10 rough relaxations of the search, up to eight in turn, in the DFT code, 26 runs (49 atoms): 43 to 1,605 s each on 4 vCPUs (AMD EPYC, AMD EPYC 9755, Intel Xeon).", "relaxations with a learned potential, and not DFT (49 atoms): 15 s on one shared H100.", "relaxations with the learned potential PET-MAD, and not DFT (49 atoms): 130 s on 16 vCPUs (Intel Xeon).", "r²SCAN+rVV10 single point, 7 runs (108 to 109 atoms): 25 to 169 s each on 16 vCPUs (AMD EPYC, Intel Xeon).", "r²SCAN+rVV10 relaxation, 13 runs (109 atoms): 54 to 542 s each on 16 vCPUs (AMD EPYC, AMD EPYC 9755, Intel Xeon).", "HSE06 single point (108 atoms): 13 s on one H200.", "HSE06 relaxation, 14 runs (109 atoms): 15 to 35 s each on one H100.", "r²SCAN+rVV10 search for a lower electronic state in the DFT code, 7 runs (109 atoms): 232 to 927 s each on 16 vCPUs (AMD EPYC, Intel Xeon).", "HSE06 search for a lower electronic state in the DFT code, 7 runs (109 atoms): 35 to 82 s each on one H100.", "screened hybrid single point (108 atoms): 22 s on one H200.", "screened hybrid single point with a search for a lower electronic state in the DFT code, 5 runs (109 atoms): 84 to 98 s each on one H100.", "rev-vdW-DF2 single point (108 atoms): 21 s on 16 vCPUs (AMD EPYC).", "rev-vdW-DF2 relaxation with a search for a lower electronic state in the DFT code, 5 runs (109 atoms): 145 to 761 s each on 16 vCPUs (AMD EPYC, Intel Xeon).", "r²SCAN+rVV10 spin–orbit single point (108 atoms): 10 s on one H200.", "r²SCAN+rVV10 spin–orbit single point with a search for a lower electronic state in the DFT code, 5 runs (109 atoms): 32 to 40 s each on one H100."]}